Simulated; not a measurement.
{"reaction": "PtCpMe3 → PtCpMe2 + Me", "what": "Loss of Me from (cyclopentadienyl)trimethylplatinum as a radical, in the gas", "ligands": {"Cp": "cyclopentadienyl", "Me": "methyl"}, "about": "Each species is calculated as one uncharged molecule in vacuum, in its lowest form found, whatever its form in a real solid, liquid or vapour. Molecules are chosen to fill series, and some have never been made.", "series": ["Loss of Me from MCpMe3 as a radical, in the gas", "Loss of Me from PtMe3Z as a radical, in the gas"], "method": {"program": "The DFT code, in Gaussian basis sets, with all electrons and scalar relativity (X2C).", "structures": "Shapes, conformers and spins were searched with the learned potential OrbMol-v2. The lowest few of each spin were then relaxed in PBE0-D3(BJ), which also gave the harmonic vibrations. That used x2c-TZVPPall on C and H, and the energies' basis on other atoms.", "energies": "Single points on those structures, each with a search for lower electronic states, in x2c-TZVPPall (quadruple zeta from K on) with added diffuse functions, and with no counterpoise correction. Open shells are unrestricted, and so is a singlet where that lowers it. Each species has the spin that is lowest in ωB97M-V, which is the main method. ωB97M(2) is a double hybrid. Its second-order term can fail badly for a partly filled d shell, above all in the first row.", "CCSD(T)": "On restricted Hartree–Fock orbitals, in x2c-TZVPPall, plus MP2's change on going to x2c-QZVPPall with added diffuse functions. Hf to Hg instead have cc-pwCVTZ-PP and cc-pwCVQZ-PP, with core potentials. The valence is correlated, with any shells just under it, and the rest is frozen. It isn't extrapolated to a complete basis.", "thermal_terms": "An ideal gas at 1 bar, of rigid rotors with PBE0-D3(BJ)'s unscaled harmonic vibrations. The entropy of modes under about 100 cm⁻¹ is damped by Grimme's formula. Only one conformer counts, so entropies and free energies of floppy molecules are rough. All the methods share these terms, and the spin–orbit shift.", "charges_and_bond_orders": "Intrinsic charges and spin populations come from the DFT code's own form of intrinsic atomic orbitals, and bond orders are Wiberg–Mayer indices in similar orbitals.", "spin_orbit_coupling": "Its shift is that of self-consistent two-component PBE0, in a triple-zeta basis with spin–orbit core potentials on heavy atoms. A light degenerate radical has its first-order lowering instead, and a free F, Cl or Br atom has its hydride's shift plus that lowering (an atom's from the DFT code's built-in PBE atom)."}, "check_against_measurements": "This reaction counts as unchecked, as the check had too few cases like it. On 30 measured transition metals' bond enthalpies (nearly all to F, Cl or methyl, and none of them to Zr or Hf), ωB97M-V is off by a mean of 18 kJ/mol (4.8%), and passes the marks that were set beforehand.", "check_of_the_search": "Of 139 random reactions that were searched again, with 2.5 times the effort and other random starts, 0 of 263 species and 2 of 32 saddles came out over 4 kJ/mol lower. The largest fall in a barrier was 41 kJ/mol (13%). The reaction enthalpies moved by a mean of 0.1 kJ/mol (0.04%). That leaves out 1 whose repeat hadn't ended.", "products_less_reactants": {"enthalpy_at_298_K_kJ_per_mol": {"ωB97M-V": 215.8, "PBE0-D3(BJ)": 212.0, "r²SCAN-D4": 201.8, "ωB97M(2)": 230.4, "CCSD(T)": 225.7}, "agreement": "The 5 values agree on its sign. They span 29 kJ/mol, or 13% of ωB97M-V's.", "its_parts_kJ_per_mol": {"ωB97M-V electronic energy": 235.7, "spin–orbit shift": -2.0, "PBE0-D3(BJ) zero-point energy": -23.7, "heating to 298 K": 5.7}, "PBE0-D3(BJ)_entropy_at_298_K_J_per_mol_K": 167, "ωB97M-V_Gibbs_energy_at_1_bar_kJ_per_mol": {"298 K": 166, "500 K": 132, "700 K": 98}, "D3(BJ)_dispersion's_part_of_PBE0's_value_kJ_per_mol": 14.3}, "the_broken_bond_in_PBE0-D3(BJ)": {"ligand": "Me", "distances_Å": {"Pt–C": 2.051}, "bond_order": 0.72, "relaxed_force_constant_N_per_m": 253, "ligand's_intrinsic_charge_e": -0.2, "ligand's_Bader_charge_e": -0.12, "electronic_energy_to_part_the_unrelaxed_fragments_kJ_per_mol": 291, "their_relaxation_afterwards_kJ_per_mol": {"the rest": -28, "the ligand": -32}}, "ceilings_on_the_rate": {"method": "A rough ceiling, as no path was searched: the equilibrium constant, times the rate at which the two products would rejoin if every collision of hard spheres 5 Å across did so, and at most kT/h. A barrier to rejoining, a change of spin or the need to line up makes the real rate lower, perhaps by powers of ten. It's the forward rate alone, in the high-pressure limit, so a small molecule at a reactor's pressure can be far slower, and a surface far faster. The rates aren't checked against measurements, and an error of 10 kJ/mol changes one 8-fold at 300 °C. The methods share their entropies, whose error can be tenfold too, and isn't in the spread.", "200 °C": {"log10_of_the_rate_per_s": {"ωB97M-V": -5.1, "PBE0-D3(BJ)": -4.6, "r²SCAN-D4": -3.5, "ωB97M(2)": -6.7, "CCSD(T)": -6.1}, "spread_across_methods_in_powers_of_ten": 3.2, "in_ωB97M-V": {"set_by": "the products' parting", "ΔH_kJ_per_mol": 217, "log10_of_the_prefactor_of_exp(−ΔH/RT)_per_s": 18.8}}, "300 °C": {"log10_of_the_rate_per_s": {"ωB97M-V": -0.9, "PBE0-D3(BJ)": -0.6, "r²SCAN-D4": 0.4, "ωB97M(2)": -2.3, "CCSD(T)": -1.8}, "spread_across_methods_in_powers_of_ten": 2.6, "in_ωB97M-V": {"set_by": "the products' parting", "ΔH_kJ_per_mol": 216, "log10_of_the_prefactor_of_exp(−ΔH/RT)_per_s": 18.8}}, "400 °C": {"log10_of_the_rate_per_s": {"ωB97M-V": 2.0, "PBE0-D3(BJ)": 2.3, "r²SCAN-D4": 3.1, "ωB97M(2)": 0.8, "CCSD(T)": 1.2}, "spread_across_methods_in_powers_of_ten": 2.2, "in_ωB97M-V": {"set_by": "the products' parting", "ΔH_kJ_per_mol": 216, "log10_of_the_prefactor_of_exp(−ΔH/RT)_per_s": 18.7}}}, "species": [{"species": "PtCpMe3", "name": "(cyclopentadienyl)trimethylplatinum", "formula": "C8H14Pt", "spin": "singlet", "spins_tried": ["singlet", "triplet", "quintet"], "starts_relaxed": {"by the learned potential": 36, "by DFT, until clearly higher": 3}, "in_PBE0-D3(BJ)": {"bonds_to_the_centre": [{"ligand": "Cp", "count": 1, "binds": "by 5 of its 5 possible donor atoms", "distances_Å": {"Pt–C": [2.315, 2.319, 2.319, 2.319, 2.32]}, "sum_of_those_bonds'_orders": 0.82, "ligand's_intrinsic_charge_e": -0.43}, {"ligand": "Me", "count": 3, "distances_Å": {"Pt–C": 2.048}, "bond_order": 0.72, "relaxed_force_constant_N_per_m": 254, "ligand's_intrinsic_charge_e": -0.2}], "angles_degrees": {"C–Pt–C": [85], "C–Pt–Cp": [128, 129]}, "centre's_charge_e": {"intrinsic": 1.02, "Bader": 0.53}, "dipole_moment_D": 1.57, "highest_filled_level_eV": -6.34, "orbital_gap_eV": 6.05, "zero_point_energy_kJ_per_mol": 511.5, "entropy_at_298_K_J_per_mol_K": 453, "strongest_harmonic_infrared_bands_[cm⁻¹,km/mol]": [[808, 114], [1474, 33], [3042, 134], [3130, 70], [3149, 69]], "atoms_Å": "Pt 0.000 0.000 0.000; C -1.295 0.306 1.899; C -2.115 -0.279 0.909; C -2.220 0.649 -0.175; C -1.463 1.793 0.161; C -0.874 1.587 1.442; H -1.013 -0.151 2.834; H -2.590 -1.245 0.967; H -2.787 0.506 -1.081; H -1.333 2.666 -0.458; H -0.260 2.288 1.982; C 1.409 0.896 -1.186; H 2.180 0.195 -1.501; H 1.878 1.710 -0.630; H 0.919 1.301 -2.073; C 0.095 -1.534 -1.359; H -0.393 -2.414 -0.937; H -0.423 -1.238 -2.273; H 1.124 -1.790 -1.608; C 1.585 -0.934 0.900; H 2.354 -1.216 0.182; H 2.024 -0.259 1.637; H 1.228 -1.835 1.403"}}, {"species": "PtCpMe2", "name": "(cyclopentadienyl)dimethylplatinum", "formula": "C7H11Pt", "spin": "doublet", "⟨S²⟩_in_ωB97M-V": 0.755, "spins_tried": ["doublet", "quartet"], "starts_relaxed": {"by the learned potential": 30, "by DFT, until clearly higher": 2}, "in_PBE0-D3(BJ)": {"bonds_to_the_centre": [{"ligand": "Cp", "count": 1, "binds": "by 5 of its 5 possible donor atoms", "distances_Å": {"Pt–C": [2.29, 2.293, 2.305, 2.31, 2.321]}, "sum_of_those_bonds'_orders": 1.15, "ligand's_intrinsic_charge_e": -0.3}, {"ligand": "Me", "count": 2, "distances_Å": {"Pt–C": 2.039}, "bond_order": 0.76, "relaxed_force_constant_N_per_m": 254, "ligand's_intrinsic_charge_e": -0.27}], "angles_degrees": {"C–Pt–C": [85], "C–Pt–Cp": [137]}, "centre's_charge_e": {"intrinsic": 0.83, "Bader": 0.43}, "centre's_intrinsic_spin_population": 0.56, "dipole_moment_D": 2.2, "highest_filled_level_eV": -5.59, "orbital_gap_eV": 2.89, "zero_point_energy_kJ_per_mol": 409.6, "entropy_at_298_K_J_per_mol_K": 426, "strongest_harmonic_infrared_bands_[cm⁻¹,km/mol]": [[577, 18], [806, 92], [3034, 76], [3115, 30], [3128, 50]], "atoms_Å": "Pt 0.000 0.000 0.000; C 1.022 2.031 -0.296; C 0.342 1.726 -1.497; C -1.049 1.680 -1.210; C -1.227 1.944 0.178; C 0.048 2.165 0.743; H 2.089 2.134 -0.177; H 0.797 1.559 -2.460; H -1.832 1.451 -1.915; H -2.169 1.971 0.701; H 0.256 2.390 1.777; C -0.726 -1.303 1.391; H -1.487 -0.821 2.007; H 0.086 -1.644 2.037; H -1.159 -2.183 0.910; C 1.017 -1.607 -0.736; H 1.495 -2.178 0.062; H 0.315 -2.272 -1.246; H 1.776 -1.285 -1.451"}}, {"species": "Me", "name": "methyl radical", "formula": "CH3", "smiles": "[CH3]", "spin": "doublet", "⟨S²⟩_in_ωB97M-V": 0.753}], "run_times": ["search over shapes, conformers and spins, with the learned potential OrbMol-v2, 3 runs (4 to 23 atoms): 14 to 162 s each on 4 vCPUs (AMD EPYC, Intel Xeon).", "PBE0-D3(BJ) relaxations and vibrations, in the DFT code, 2 runs (19 to 23 atoms): 543 to 572 s each on 8 vCPUs (AMD EPYC).", "single points in four functionals, with PBE0's charges and bond orders, in the DFT code, 2 runs (19 to 23 atoms): 363 to 387 s each on 8 vCPUs (AMD EPYC).", "PBE0-D3(BJ) relaxations and vibrations, in the DFT code (4 atoms): 14 s on 4 vCPUs (Intel Xeon).", "single points in four functionals, with PBE0's charges and bond orders, in the DFT code (4 atoms): 15 s on 4 vCPUs (AMD EPYC).", "PBE0 single points without and with spin–orbit coupling, in the DFT code, 2 runs (19 to 23 atoms): 27 to 117 s each on 8 vCPUs (AMD EPYC).", "CCSD(T) in a triple-zeta basis, and MP2 in a quadruple-zeta one, in the DFT code, 2 runs (19 to 23 atoms): 37 to 72 s each on one H200.", "PBE0 single points without and with spin–orbit coupling, in the DFT code (4 atoms): 3 s on 4 vCPUs (AMD EPYC).", "CCSD(T) in a triple-zeta basis, and MP2 in a quadruple-zeta one, in the DFT code (4 atoms): 4 s on 4 vCPUs (AMD EPYC).", "PBE0-D3(BJ) single points of the two unrelaxed fragments, in the DFT code (19 atoms): 14 s on 8 vCPUs (AMD EPYC)."]}